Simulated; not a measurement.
{"formula": "K3TiS3", "space_group": "C2/m", "property": "relaxed structure and formation energy", "method": {"name": "r²SCAN+rVV10", "program": "dft"}, "notes": ["A learned potential took the relaxation's first steps, and DFT finished it. No distortion of lower symmetry was looked for, except any that an order of spins or orbitals brings, so the crystal may be unstable against one.", "The hull is built from a list of measured and predicted phases of these elements, in the same method. Most of those were relaxed by a learned potential and then loosely by DFT, which in a few left the potential's cell as it was.", "In our tests the cohesive energies of 22 transition metals missed by 0.4 eV per atom on average, and a compound carries its elements' errors in proportion.", "A label such as K1 counts that element's sites, in the structure's order.", "The formation energy is relative to bcc K, ω-Ti (lower in r²SCAN+rVV10 than its usual form) and orthorhombic S₈.", "Our list of phases has no other structure of this formula, so none was compared."], "caution": "Some of these results are doubtful; see the notes after them.", "structure": {"cell": {"a": 8.377, "b": 12.703, "c": 7.643, "beta": 103.81}, "sites": [["K", "4g", 0, 0.1724, 0], ["K", "4h", 0, 0.2695, 0.5], ["K", "4i", 0.39, 0, 0.1372], ["Ti", "4i", 0.1557, 0, 0.6386], ["S", "4i", 0.1133, 0, 0.3226], ["S", "8j", 0.2102, 0.3526, 0.2265]], "relaxed_in": "r²SCAN+rVV10", "before_relaxation": {"source": "a calculated one from the Alexandria database", "space_group": "C2/m", "cell": {"a": 8.496, "b": 13.08, "c": 7.68, "beta": 103.77}, "sites": [["K", "4g", 0, 0.1743, 0], ["K", "4h", 0, 0.2641, 0.5], ["K", "4i", 0.3892, 0, 0.1419], ["Ti", "4i", 0.1571, 0, 0.6377], ["S", "4i", 0.1086, 0, 0.3209], ["S", "8j", 0.2089, 0.3558, 0.2299]]}}, "values": {"formation_energy_eV_per_atom": -1.519, "energy_above_hull_meV_per_atom": 6, "cohesive_energy_eV_per_atom": 3.93, "band_gap_eV": 0.73, "gap_is_direct": false, "least_direct_gap_eV": 0.81, "density_g_per_cm3": 2.2, "volume_Å3_per_atom": 28.21, "magnetic_order": "none", "dimensions_of_bonding": 3, "is_polar": false, "nearest_neighbours_Å": {"Ti–S": 2.3, "K–S": 2.99}, "neighbours": {"K1": "6 S (2 at 3.14, 2 at 3.26 and 2 at 3.32 Å)", "K2": "6 S (2 at 3.20, 2 at 3.22 and 2 at 3.88 Å) and 2 Ti at 3.73 Å [2 more S at 4.34 Å]", "K3": "5 S (1 at 2.99, 2 at 3.21 and 2 at 3.29 Å) and 1 K at 3.11 Å", "Ti": "4 S (2 at 2.30, 1 at 2.34 and 1 at 2.36 Å) and 1 Ti at 2.94 Å [TiS₄ tetrahedron, angles 102 to 113°]", "S1": "2 Ti at 2.34 and 2.36 Å (78° apart) and 5 K (1 at 2.99, 2 at 3.26 and 2 at 3.88 Å)", "S2": "1 Ti at 2.30 Å and 6 K at 3.14 to 3.32 Å"}, "lowest_mixture_of_other_formulas": [{"formula": "K4TiS4", "space_group": "P-43n", "share_of_atoms": 0.857, "formation_energy_eV_per_atom": -1.569, "structure_is_by_analogy": true}, {"formula": "K2S", "space_group": "Fm-3m", "share_of_atoms": 0.071, "formation_energy_eV_per_atom": -1.27, "structure_is_from": "the Materials Project"}, {"formula": "Ti2S", "space_group": "Pnnm", "share_of_atoms": 0.071, "formation_energy_eV_per_atom": -1.248, "structure_is_from": "the Materials Project"}], "energy_above_that_mixture_meV_per_atom": 6}, "notes_on_the_results": {"notes": ["Through its 4 S, Ti shares an edge with 1 Ti. That count leaves out K.", "The relaxed crystal is itself among the listed phases, one from Alexandria.", "No lower state came from starting with parallel or opposed spins. The first, coarse run had moments, which died in the relaxation.", "The band gap is indirect, from the zone-boundary point k = (0.5, 0.5, 0) to the zone-boundary point k = (0, 1, 0). The least direct gap lies at the zone-boundary point k = (0, 1, 0). Here k is in the reciprocal axes of the conventional cell.", "At its size, the gap in r²SCAN+rVV10 is typically 20 to 40% too narrow, by our tests, and can be under half the real one."], "on_the_method": {"known_error": "On compounds with a large volume per atom in our tests, it missed measured formation enthalpies by 0.06 eV per atom and volumes by 1.7% on average. Its competing phases and elements may have used any of our builds. Put on one zero, their energies agreed within 0.13 meV per atom in nine of ten, but about one magnetic run in fifty ended in another state."}}, "run_times": {"relaxation_and_ground_state": ["The learned potential PET-MAD, first guess at the structure, which DFT may not use (14 atoms): 17 s on 4 vCPUs (Intel Xeon).", "r²SCAN+rVV10 single point, 4 runs (14 atoms): from 9 s (5×5×5 k-mesh) to 33 s (128 k-points) on 4 vCPUs, summing to 67 s.", "r²SCAN+rVV10 single point (14 atoms, 45 k-points, spin-polarised, light settings): 16 s on 16 vCPUs (Intel Xeon).", "r²SCAN+rVV10 relaxation (14 atoms, 48 k-points, spin-polarised, 6 steps): 8 s on 16 vCPUs (AMD EPYC).", "r²SCAN+rVV10 relaxation (14 atoms, 48 k-points, spin-polarised, 6 steps): 5 s on one H100 GPU.", "r²SCAN+rVV10 single point with band energies (14 atoms, 4×4×4 k-mesh, bands at 116 k-points): 15 s on 16 vCPUs (Intel Xeon).", "r²SCAN+rVV10 single point with band energies, 2 runs (14 atoms, 4×4×4 k-mesh): 13 s (bands at 15 k-points) and 45 s (bands at 28 k-points) on 4 vCPUs.", "Together these used 20 vCPU-minutes and 5 s of an H100."]}}